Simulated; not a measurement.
{"formula": "CoPt", "space_group": "P4/mmm", "property": "plasma frequency and Fermi velocity", "method": {"name": "r²SCAN", "program": "The DFT code and BoltzTraP2 26.3.1", "known_error": "In our tests on 28 metals, its plasma frequencies missed the measured ones by 13% in the median and were mostly too high, most of all in the magnets Fe and FeSn, at 1.7 and 2.6 times the measured."}, "notes": ["BoltzTraP2 interpolated the bands from 630 irreducible k-points. The sums over the Fermi surface are at 300 K, without spin–orbit coupling. The plasma frequency is Drude's, unscreened. All electrons are taken to have one mean free path λ, which isn't calculated. Correlations that make electrons heavier are left out.", "These are the figures of the magnetic order that is given, and can change much with that order.", "The remaining notes are on the crystal's structure and ground state.", "r²SCAN puts the magnetic metals Cr, Fe and Co too low in energy beside many of their compounds, so one that has been made can seem unstable, most of all where that element is among its competing phases.", "r²SCAN can give a metal moments that are too large, or that the real one lacks, and can choose the wrong order."], "values": {"plasma_frequency_eV": 6.98, "rms_fermi_velocity_1e5_m_per_s": 6.0, "resistivity_times_mean_free_path_1e-16_ohm_m2": 7.32, "lowest_plasma_frequency_eV": 6.38, "highest_plasma_frequency_eV": 7.26, "resistivity_times_mean_free_path_along_best_axis_1e-16_ohm_m2": 6.67, "resistivity_times_mean_free_path_along_worst_axis_1e-16_ohm_m2": 9.08, "spin_polarisation_of_current_percent": 37}, "structure": {"cell": {"a": 2.675, "c": 3.732}, "sites": [["Co", "1a", 0, 0, 0], ["Pt", "1d", 0.5, 0.5, 0.5]], "relaxed_in": "r²SCAN", "starting_structure": "a measured one from the Crystallography Open Database"}, "ground_state": {"method": "r²SCAN", "program": "dft", "energy_above_hull_meV_per_atom": 3, "magnetic_order": "ferromagnetic"}, "notes_on_the_results": {"notes": ["The plasma frequency is 7.26 eV in the ab plane and 6.38 along c, with a root mean square of 6.98.", "The resistivity times λ is 6.67 × 10⁻¹⁶ Ω m² in the ab plane and 9.08 along c, with a harmonic mean of 7.32.", "The mean plasma frequency is 5.78 eV for the majority spin and 3.90 eV for the minority spin, which add in squares. In these sums the two spins have 0.14 and 0.55 states per eV and atom, with root-mean-square velocities of 10.9 and 3.77 × 10⁵ m/s. With one relaxation time, the current's spin polarisation is 37%, in favour of the majority spin."]}, "run_times": {"this_property": ["r²SCAN single point with band energies, 3 runs (2 atoms, 7,776 k-points, spin-polarised): from 17 s (bands at 245 k-points) to 28 s (bands at 630 k-points) on 4 vCPUs (AMD EPYC), summing to 66 s.", "BoltzTraP2, band interpolation and Boltzmann transport, 2 runs (2 atoms, 10 bands): 22 s (245 irreducible k-points) and 23 s (630 irreducible k-points) on 4 vCPUs (Intel Xeon).", "Together these used 7.4 vCPU-minutes."]}}